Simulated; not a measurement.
{"formula": "V6P2N", "space_group": "C2/m", "property": "relaxed structure and formation energy", "method": {"name": "r²SCAN", "program": "dft", "known_error": "On compounds other than oxides and halides in our tests, it missed measured formation enthalpies by 0.06 eV per atom and volumes by 1.6% on average. Its competing phases and elements may have used any of our builds. Put on one zero, their energies agreed within 0.13 meV per atom in nine of ten, but about one magnetic run in fifty ended in another state."}, "notes": ["A learned potential took the relaxation's first steps, and DFT finished it. No distortion of lower symmetry was looked for, except any that an order of spins or orbitals brings, so the crystal may be unstable against one.", "The hull is built from a list of measured and predicted phases of these elements, in the same method. Most of those were relaxed by a learned potential and then loosely by DFT, which in a few left the potential's cell as it was.", "In our tests the cohesive energies of 22 transition metals missed by 0.4 eV per atom on average, and a compound carries its elements' errors in proportion.", "The states at the Fermi level are averaged over about 0.1 eV.", "A label such as V1 counts that element's sites, in the structure's order.", "The formation energy is relative to bcc V, black P (measured enthalpies usually start from red P or else from white P, which lies higher) and N₂ molecules.", "Our list of phases has no other structure of this formula, so none was compared."], "structure": {"cell": {"a": 9.57, "b": 3.109, "c": 7.134, "beta": 90.58}, "sites": [["V", "4i", 0.0417, 0, 0.7215], ["V", "4i", 0.3539, 0, 0.5623], ["V", "4i", 0.3731, 0, 0.9515], ["P", "4i", 0.2599, 0, 0.2464], ["N", "2a", 0, 0, 0]], "relaxed_in": "r²SCAN", "before_relaxation": {"source": "a calculated one from the Alexandria database", "space_group": "C2/m", "cell": {"a": 9.67, "b": 3.112, "c": 7.176, "beta": 90.53}, "sites": [["V", "4i", 0.043, 0, 0.7215], ["V", "4i", 0.3542, 0, 0.5618], ["V", "4i", 0.3726, 0, 0.9512], ["P", "4i", 0.2597, 0, 0.2463], ["N", "2a", 0, 0, 0]]}}, "values": {"formation_energy_eV_per_atom": -0.913, "energy_above_hull_meV_per_atom": 33, "cohesive_energy_eV_per_atom": 5.31, "band_gap_eV": 0.0, "states_at_fermi_level_per_eV_per_atom": 0.57, "unenhanced_sommerfeld_coefficient_mJ_per_K2_per_mol_of_atoms": 1.34, "density_g_per_cm3": 5.97, "volume_Å3_per_atom": 11.79, "magnetic_order": "none", "dimensions_of_bonding": 3, "is_polar": false, "nearest_neighbours_Å": {"V–N": 2.0, "V–P": 2.34}, "neighbours": {"V1": "1 N at 2.03 Å, 3 P (2 at 2.46 and 1 at 2.90 Å) and 12 V at 2.63 to 3.25 Å", "V2": "3 P (2 at 2.34 and 1 at 2.42 Å) and 11 V at 2.63 to 3.21 Å", "V3": "2 N at 2.00 Å (102° apart), 3 P (1 at 2.38 and 2 at 2.45 Å) and 10 V at 2.52 to 3.11 Å", "P": "9 V (8 at 2.34 to 2.46 and 1 at 2.90 Å)", "N": "6 V (4 at 2.00 and 2 at 2.03 Å) [NV₆ octahedron, angles 78 to 102°]"}, "lowest_mixture_of_other_formulas": [{"formula": "V2P", "space_group": "Pnma", "share_of_atoms": 0.667, "formation_energy_eV_per_atom": -0.871, "structure_is_from": "the Materials Project"}, {"formula": "V2N", "space_group": "P-31m", "share_of_atoms": 0.333, "formation_energy_eV_per_atom": -1.094, "structure_is_from": "the Materials Project"}], "energy_above_that_mixture_meV_per_atom": 33}, "notes_on_the_results": {"notes": ["Through its 3 P and 1 N, V1 shares edges with 6 V, and corners with 17 V (V–P/N–V 59 to 180°). Through its 3 P, V2 shares edges with 4 V, and corners with 16 V (V–P–V 59 to 137°). Through its 3 P and 2 N, V3 shares edges with 11 V, and corners with 12 V (V–N/P–V 121 to 180°).", "No lower state came from starting with parallel or opposed spins. The first, coarse run had moments, which died in the relaxation."]}, "run_times": {"relaxation_and_ground_state": ["The learned potential PET-OMat, first guess at the structure, which DFT may not use (9 atoms): 8 s on 4 vCPUs (AMD EPYC).", "r²SCAN single point, 15 runs (9 atoms): from 11 s (320 k-points, light settings) to 37 s (288 k-points, spin-polarised, light settings) on 4 vCPUs (AMD EPYC), summing to 6.0 min.", "r²SCAN single point, 3 runs: from 11 s (9 atoms, 864 k-points) to 22 s (18 atoms, 160 k-points, spin-polarised, light settings) on 16 vCPUs (AMD EPYC), summing to 49 s.", "r²SCAN relaxation, 2 runs (9 atoms, 400 k-points, spin-polarised, 8 steps): 25 to 26 s each on 16 vCPUs (AMD EPYC).", "r²SCAN single point with band energies (9 atoms, 432 k-points, bands at 533 k-points): 12 s on 16 vCPUs (AMD EPYC).", "Together these used 54 vCPU-minutes."]}}